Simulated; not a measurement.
{"formula": "Sr2CdO2Cl2", "space_group": "C2/m", "property": "effective masses", "method": {"name": "r²SCAN without spin–orbit coupling or phonons, as the bare bands' conductivity masses, averaged over each edge's carriers at 300 K", "program": "The DFT code and BoltzTraP2 26.3.1", "known_error": "We have no test on bands as narrow as its holes', whose masses depend strongly on the functional, and whose real carriers often hop as small polarons, while in our tests the electrons' masses of 12 semiconductors were 8% off HSE06's."}, "notes": ["A carrier's mass is the harmonic mean over directions.", "The distance to the next band is the least at one k-point, among the states within 0.1 eV of the edge.", "Coordinates of k are in the reciprocal axes of the conventional cell.", "The remaining notes are on the crystal's structure and ground state.", "The gap in r²SCAN is typically 20 to 30% too narrow, by our tests."], "values": {"electron_mass_mₑ": 0.46, "electron_masses_by_direction_mₑ": {"at 16° from the normal to the ab plane": 0.48, "across that direction": 0.46}, "electron_density_of_states_mass_mₑ": 0.45, "effective_density_of_conduction_states_at_300_K_per_cm3": 7.7e+18, "conduction_bottom_at": "Γ", "distance_to_the_next_conduction_band_eV": 2.07, "hole_mass_mₑ": 4.3, "hole_masses_by_direction_mₑ": {"at 6° from a": 2.1, "along b": 8.1, "at 6° from the normal to the ab plane": 12}, "hole_density_of_states_mass_mₑ": 8.0, "effective_density_of_valence_states_at_300_K_per_cm3": 5.6e+20, "valence_top_at": "near k = (1.13, 0, −0.21)", "distance_to_the_next_valence_band_eV": 0.0}, "structure": {"cell": {"a": 12.226, "b": 3.958, "c": 7.394, "beta": 121.86}, "sites": [["Sr", "4i", 0.1981, 0, 0.7539], ["Cd", "2a", 0, 0, 0], ["O", "4i", 0.183, 0, 0.0684], ["Cl", "4i", 0.4228, 0, 0.6385]], "relaxed_in": "r²SCAN", "starting_structure": "a calculated one, made by putting other elements into a structure from the Materials Project or the Crystallography Open Database and relaxing it with the learned potential PET-OMat"}, "ground_state": {"method": "r²SCAN", "program": "dft", "energy_above_hull_meV_per_atom": 25, "magnetic_order": "none"}, "run_times": {"this_property": ["r²SCAN single point with band energies, 2 runs (7 atoms, 60 k-points): 9 s (bands at 1 k-point) and 11 s (bands at 112 k-points) on 4 vCPUs.", "r²SCAN single point with band energies, 4 runs (7 atoms, 60 k-points): from 5 s (bands at 320 k-points) to 11 s (bands at 262 k-points) on 16 vCPUs, summing to 34 s.", "BoltzTraP2, band interpolation and Boltzmann transport (7 atoms, 5 bands, 627 irreducible k-points): 8 s on 4 vCPUs (Intel Xeon).", "Together these used 11 vCPU-minutes."]}}